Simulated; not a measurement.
{"formula": "Rb8Br3Cl4", "space_group": "C2/m", "property": "orbital make-up of the electronic states", "method": {"name": "r²SCAN+rVV10, with Löwdin's projections of the states", "program": "our DFT code", "known_error": "In our tests on 61 crystals, our DFT code and VASP agreed within 0.05 eV on a centre and 1 point on a share nine times in ten, but another choice of orbitals often changes a share by 10 to 60% of itself, and typically moves a centre by 0.1 eV, or by 0.3 for an early metal's d and 0.7 for a metal's p."}, "notes": ["Our DFT code projects the states on free atoms' orbitals, made orthogonal by Löwdin's method, and our own script averages over energy, so counts and shares are approximate.", "A shell's centre is the mean energy of the middle 80% of its filled states, over all its element's atoms, and its marks are the means around their 10% and 90% points. Its count includes its share of the bonds, so a formally empty shell has one too.", "Energies are from the valence-band top, and states are counted down to −17 eV. A shell may have gaps between its marks, so its centre is a mean and needn't be a level. Weight in a distant band can pull a mark far out, and the centre too.", "The shares of the highest filled and the lowest empty state are means over any states that are degenerate with them. Those within 0.3 eV can differ, since a flatter band nearby can outweigh that state.", "These states are calculated without spin–orbit coupling, which would split Br 4p and Rb 4p.", "The remaining notes are on the crystal's structure and ground state.", "r²SCAN+rVV10 can choose the wrong magnetic order, or give one to a crystal that really has none."], "caution": "Some of these results are doubtful; see the notes after them.", "values": {"filled_shells": {"Rb 4p": {"electrons_per_atom": 6.0, "centre_eV": -12.96, "lower_mark_eV": -13.1, "upper_mark_eV": -12.9}, "Br 4p": {"electrons_per_atom": 5.8, "centre_eV": -4.7, "lower_mark_eV": -5.1, "upper_mark_eV": -4.5}, "Cl 3p": {"electrons_per_atom": 5.8, "centre_eV": -4.97, "lower_mark_eV": -5.2, "upper_mark_eV": -4.7}}, "shares_within_0.3_eV_of_the_valence_band_top_percent": {"Cl 3p": 3, "Br 4p": 2, "the rest": 95}, "shares_within_0.3_eV_of_the_conduction_band_bottom_percent": {"Br 4p": 2, "Cl 3p": 2, "the rest": 95}, "shares_of_the_highest_filled_state_percent": {"Cl 3p": 4, "Br 4p": 2, "the rest": 94}, "shares_of_the_lowest_empty_state_percent": {"Br 4p": 2, "Cl 3p": 1, "the rest": 97}}, "structure": {"cell": {"a": 13.415, "b": 13.419, "c": 9.487, "beta": 134.97}, "sites": [["Rb", "4g", 0, 0.2541, 0], ["Rb", "4h", 0, 0.2531, 0.5], ["Rb", "4i", 0.2567, 0, 0.5079], ["Rb", "4i", 0.2578, 0, 0.0072], ["Br", "2a", 0, 0, 0], ["Br", "4e", 0.25, 0.25, 0], ["Cl", "2b", 0, 0.5, 0], ["Cl", "2d", 0, 0.5, 0.5], ["Cl", "4f", 0.25, 0.25, 0.5]], "relaxed_in": "r²SCAN+rVV10", "starting_structure": "a calculated one from the Alexandria database"}, "ground_state": {"method": "r²SCAN+rVV10", "program": "our DFT code", "energy_above_hull_meV_per_atom": 32, "magnetic_order": "antiferromagnetic"}, "notes_on_the_results": {"notes": ["The highest energy at which Rb 4p holds most of the states is −12.81 eV, and the next band begins 7.40 eV above that.", "The rest of the states lies in shells that aren't named, such as most elements' outer s, or in no orbital, as between the atoms. At the valence-band top and conduction-band bottom it is so large that the named shells are a poor description. Most metals' empty p shells aren't projected on, so their neighbours' counts and shares take in part of that weight.", "The remaining notes are on the crystal's structure and ground state.", "Each spin is spread over several atoms or lies between them. The spin density's absolute value adds up to 0.94 μB per formula unit, and the moments within atomic spheres, without their signs, to 0.10. The state that counts as parallel spins has a net moment of 1.00 μB per formula unit."]}, "run_times": {"this_property": ["Our DFT code, r²SCAN+rVV10 single point with density of states (30 atoms, 3×3×3 k-mesh, 180-point k-mesh for the density of states, spin-polarised): 7.9 min on 16 vCPUs (Intel Xeon)."]}}